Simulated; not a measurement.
{"formula": "ScMgZrAl", "space_group": "F-43m", "property": "optical response and colour of a metal", "method": {"name": "r²SCAN", "program": "dft", "known_error": "In our tests on 21 metals, its reflectance near 633 nm missed the measured one by 4 percentage points in the median, but by 19 to 28 in copper, TiN and AuAl₂, and in an earlier test by 38 in VN."}, "notes": ["The spectrum is that of independent particles, without local fields or spin–orbit coupling. The free electrons' damping isn't calculated, but taken as 0.1 eV. The transitions between bands are smeared by 0.1 eV, and their lifetimes, which would smooth peaks and dips, are left out.", "A reflectance is a flat surface's at normal incidence, and the colour is that of its mirror reflection in daylight. They and ε are means over polarisations. The film is free-standing and has that mean ε, and the sunlight is AM1.5G. The sphere is far smaller than the wavelength, and a value for a range is a mean over photon energy.", "The lowest plasmon is taken as the first energy at which ε₁ rises through zero with an ε₂ under 2, or under 5 if that zero is sharp. The strongest peak of energy loss can lie far higher."], "structure": {"cell": {"a": 6.881}, "sites": [["Sc", "4a", 0, 0, 0], ["Mg", "4c", 0.25, 0.25, 0.25], ["Zr", "4b", 0.5, 0.5, 0.5], ["Al", "4d", 0.75, 0.75, 0.75]], "relaxed_in": "r²SCAN", "starting_structure": "a calculated one from the Alexandria database"}, "values": {"unscreened_plasma_energy_of_free_electrons_eV": 2.71, "lowest_plasmon_eV": 4.94, "interband_onset_eV": null, "width_of_clear_window_above_plasmon_eV": 0.0, "reflectance_percent": {"450 nm": 54, "550 nm": 55, "633 nm": 58, "650 nm": 60}, "permittivity_at_633_nm": {"ε1": -4.2, "ε2": 19}, "interband_ε2": {"0.5 eV": 45, "0.75 eV": 35, "1 eV": 36, "1.25 eV": 30, "1.5 eV": 28, "2 eV": 18, "3 eV": 14, "5 eV": 3.4}, "plasmonic_quality_−ε1/ε2_at_633_nm": 0.22, "colour_CIELAB": {"L*": 79, "a*": 2, "b*": 1, "C*": 2}, "sunlight_absorbed_by_an_opaque_piece_percent": 43, "daylight_through_a_10_nm_film_percent": 25, "absorption_of_a_small_sphere_in_water_um2_per_um3": {"400 to 700 nm": 16, "700 to 1350 nm": 4.5}, "mean_interband_ε2_from_800_to_2500_nm": 34}, "ground_state": {"method": "r²SCAN", "program": "dft", "energy_above_hull_meV_per_atom": 71, "magnetic_order": "none"}, "notes_on_the_results": {"notes": ["The mean ε₁ first rises through zero at 0.48 eV, but with an ε₂ of 52 that is too damped to count as a plasmon. The lowest zero that is sharp, or has little loss, is the plasmon at 4.94 eV.", "Up to 8 eV, the mean ε₂ of the transitions between bands has local peaks of 8.1 at 5.6 eV and 13 at 6.9 eV. It is already over 1 at 0.3 eV, the lowest energy that is looked at, so no onset is given. It is over 1 at the plasmon, so no clear window, in which it would stay under 1, opens there.", "Between 0.5 and 5 eV, a small sphere of it in water absorbs with its most prominent peak at 4.60 eV, where its cross-section for each volume is 87 μm² per μm³ and ε is −1.6 + 4.9i. The sphere's plasmon needs ε₁ near −3.5 and a small ε₂."]}, "run_times": {"this_property": ["r²SCAN single point with independent-particle optics (4 atoms, 9×9×9 k-mesh, 53 bands, k·p interpolation between the k-points): 20 s on 4 vCPUs (AMD EPYC)."]}}